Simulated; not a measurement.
{"material": "rutile TiO₂ with 2 N for O and 1 O vacancy in 8 formula units, in the lowest arrangement found, stress-free", "wanted": "its permittivity, soft modes and gap, as a capacitor's dielectric", "series": ["rutile TiO₂ with n times 2 N for O and 1 O vacancy, in the lowest arrangement found, stress-free: the share changes"], "method": "Plane-wave PAW DFT in VASP 6.6.1 (a patched build, r10), at 0 K and without spin, in a neutral periodic cell, Ti₈O₁₃N₂. It has a cutoff of 600 eV, mostly the GW potentials, a correction for Pulay stress, and 16 k-points, moved a quarter of a step off Γ. The learned potential PET-MAD relaxed all 37 distinct arrangements of the added and missing atoms. It then searched for distortions from 211 shaken starts, and PBEsol relaxed its lowest 6 minima and went on from the lowest. The arrangements had two searches, of which the second and longer favoured symmetric ones, and replaced the first only if PBEsol put it 3 meV per formula unit lower. Each functional relaxed the atoms and the lattice itself, and went on downhill wherever a vibration at Γ was unstable, alone or with a strain, whose stiffness was taken from the learned potential. So only distortions with this cell's period were tried. Force constants are by central differences: along all 66 directions in PBEsol, and along the soft and polar ones (11 in r²SCAN+rVV10 and 11 in the LDA) in the others, with PBEsol's between the rest. Optical permittivities and Born charges are by perturbation theory, which VASP doesn't have for meta-GGAs. So each permittivity that is labelled r²SCAN+rVV10 has that functional's structure and forces, but PBEsol's optical part and Born charges on that structure. For fields of 1 MV/cm, the atoms are relaxed at fixed strain under the field's forces on their zero-field Born charges, with the symmetry that the field leaves. Gaps are on a finer mesh through Γ. A hybrid's is for the r²SCAN+rVV10 structure, as PBEsol's gap there plus the hybrid's change from it on a coarse mesh. The dielectric-dependent hybrid is PBE0 with its share of exact exchange set to 1 over PBEsol's mean optical permittivity there.", "definitions": "Permittivities are relative and at fixed strain, for one domain with classical ions at 0 K, and have no part from moving walls, hopping defects or carriers. a, b and c are the conventional axes of the ideal rutile structure, as this cell deforms them. Where it shears them, values along a, b and c are along the three perpendicular directions that lie nearest to them. A mean is a third of the trace. A numerical range is for every force constant being 0.1 eV/Å² stiffer or softer, and a permittivity is given as over a value where a direction that carries a dipole is too flat to resolve. The permittivity between two fields is the change in electric displacement over the change in field, each applied to the relaxed cell. An axis's soft mode is the lowest transverse vibration that gives at least a tenth of the ions' permittivity along it, or else the one that gives most. Where several give about a tenth, a slight change in the forces can change which that is. A negative frequency is an imaginary one. A polar distortion is one that allows a polarisation which the ions on their ideal sites wouldn't, and may be only a dopant's off-centring. Shifts are from the nearest ideal sites, less the anions' mean shift. Their polarisation has no part from the electrons, and includes that of the atoms that move around a dopant or vacancy, which isn't ferroelectricity. Space groups hold within 0.012 Å, and coordinations are Hoppe's effective ones. A cell's framework is the bonds of the cations on Ti's sites, up to 1.3 times each one's mean length. The cell counts as its phase while it keeps most of the ideal framework's bonds, gains few others, and keeps roughly its shape, so it may be tilted, distorted, or rebuilt around a dopant.", "known_errors": ["Against measurements, where the first method is judged by marks that were set beforehand. In these checks alone, a cell with any polar distortion counts as having a 1/ε of 0, since none of the measured crystals is ferroelectric.", "1/ε of rutile, anatase, SnO₂ and GeO₂ at room temperature, in r²SCAN+rVV10, PBEsol and the LDA: 7 values are off by a mean 27%, 31% and 21%, or with signs −23%, −31% and −19% (mark 20%). That misses.", "1/ε of rutile, titanates and BaZrO₃ under 50 K, in r²SCAN+rVV10, PBEsol and the LDA: 6 values are off by a mean 32%, 49% and 31%, or with signs −27%, −49% and −2.7% (mark 20%). That misses.", "1/ε between undoped oxides or their axes, in r²SCAN+rVV10, PBEsol and the LDA: 20 changes are off by 23%, 24% and 26% of their mean size (mark 50%); the sign is right in 20, 20 and 20 of 20 (mark 80%). That passes. Scored again afterwards, with each polar cell's own permittivity: 20 changes are off by 24%, 26% and 26% of their mean size; the sign is right in 20, 19 and 20 of 20.", "1/ε with doping or alloying, in rutile, perovskites and MgO, where Al in rutile has only a sign, in r²SCAN+rVV10, PBEsol and the LDA: 7 changes are off by 132%, 122% and 136% of their mean size (mark 50%); the sign is right in 8, 5 and 7 of 10 (mark 80%). That misses. Scored again afterwards, with each polar cell's own permittivity: 7 changes are off by 62%, 72% and 63% of their mean size; the sign is right in 8, 6 and 7 of 10.", "SrTiO₃'s permittivity between ±1 MV/cm at room temperature, from a fit that is probably extrapolated, and which of two directions in rutile a field lowers more, in r²SCAN+rVV10, PBEsol and the LDA: 1 value is off by 39%, 54% and 17%, or with signs 39%, 54% and 17% (mark 30%); the sign is right in 1, 1 and 1 of 1 (mark 100%). That misses.", "Undoped oxides' soft modes at room temperature, in r²SCAN+rVV10, PBEsol and the LDA: 11 values are off by a mean 17%, 27% and 15%, or with signs −14%, −27% and −9% (mark 15%). That misses.", "Undoped oxides' lattice constants at room temperature, in r²SCAN+rVV10, PBEsol and the LDA: 12 values are off by a mean 0.2%, 0.3% and 1.2%, or with signs −0.2%, −0.3% and −1.2% (mark 0.5%). That passes.", "Undoped oxides' optical permittivity, which for the first method is PBEsol's on its structure, in r²SCAN+rVV10, PBEsol and the LDA: 7 values are off by a mean 15%, 16% and 15%, or with signs 15%, 16% and 15% (mark 10%). That misses.", "Undoped oxides' gaps, mostly optical ones, in HSE06, the dielectric-dependent hybrid, r²SCAN+rVV10, PBEsol and the LDA: 18 values are off by a mean 8%, 6%, 29%, 42% and 40%, or with signs −2.6%, 3.0%, −29%, −42% and −40% (mark 10%); 11 changes are off by 38%, 20%, 38%, 48% and 43% of their mean size (mark 50%); the sign is right in 10, 11, 10, 9 and 10 of 11 (mark 80%). That passes.", "Undoped rutile TiO₂ is much too soft here. Its permittivity in r²SCAN+rVV10 is about 270 along a and 440 along c, against a measured 90 and 167 at room temperature, and 115 and 251 at 4 K (Samara and Peercy). So it probably turns polar too readily with strain or dopants. In PBEsol even the stress-free crystal distorts, by its vibration at (½, ½, ¼), which the real one doesn't.", "A ferroelectric cell's permittivity is that of one frozen domain. So a dopant or strain that makes it more polar can lower it here, and yet raise it at room temperature, by bringing the Curie point nearer. No such permittivity has a check against measurements.", "A finer k-mesh moved a soft mode's force constant by up to 0.1 eV/Å² in rutile, anatase and SrTiO₃, which is about 3% of a permittivity of 100, and 30% of one of 1,000. Equivalent axes can differ by as much. Four cases were repeated whole on finer meshes, which moved their gaps by under 1%.", "In the first 63 repeats in Quantum ESPRESSO, with other potentials, PBEsol's 1/ε differed by a median 3%. Soft crystals differed more: KTaO₃'s permittivity was about 330 here and 2,500 there, and BaO's 109 and 75.", "A doped cell is one arrangement, and not an average over them. So the arrangement, and the cell's shape, can decide the sign of a change, and of a trend with the share.", "The learned potential slightly favours polar forms. Of the first 135 cells that were searched again from another seed, two ended lower, by 1 and 4 meV per formula unit. "], "static_permittivity_along_a_b_c": {"r²SCAN+rVV10": [57.5, 57.5, 87.6], "PBEsol": [64.5, 64.5, 105], "LDA": [55.7, 55.7, 84.1]}, "mean_static_permittivity": {"r²SCAN+rVV10": 67.5, "PBEsol": 78.0, "LDA": 65.2}, "principal_static_permittivities": {"r²SCAN+rVV10": [52.1, 62.8, 87.6], "PBEsol": [56.8, 72.3, 105], "LDA": [50.2, 61.2, 84.1]}, "optical_permittivity_along_a_b_c": {"PBEsol on the r²SCAN+rVV10 structure": [6.94, 6.94, 8.41], "PBEsol": [6.89, 6.89, 8.39], "LDA": [7.04, 7.04, 8.52]}, "along c (the most polarisable axis in PBEsol)": {"static_permittivity's_numerical_range": {"r²SCAN+rVV10": [85.4, 89.9], "PBEsol": [102, 108], "LDA": [82.2, 86.2]}, "permittivity_between_fields_of_±1_MV_per_cm": {"r²SCAN+rVV10": 85.6, "PBEsol": 101, "LDA": 82.7}, "polarisation_gained_in_each_field_uC_per_cm2": {"r²SCAN+rVV10": [7.49, 7.49], "PBEsol": [8.87, 8.87], "LDA": [7.23, 7.23]}, "energy_stored_in_each_field_J_per_cm3": {"r²SCAN+rVV10": [3.67, 3.67], "PBEsol": [4.33, 4.33], "LDA": [3.57, 3.57]}}, "soft_mode_along_a_b_c_per_cm": {"r²SCAN+rVV10": [121, 121, 132], "PBEsol": [115, 115, 121], "LDA": [124, 124, 135]}, "its_share_of_the_ions'_permittivity": {"r²SCAN+rVV10": [0.2, 0.2, 0.48], "PBEsol": [0.21, 0.21, 0.56], "LDA": [0.18, 0.18, 0.45]}, "the_cell's_lowest_and_highest_optical_vibration_per_cm": {"PBEsol": [67, 845]}, "gap_eV": {"r²SCAN+rVV10": 2.2, "PBEsol": 1.85, "LDA": 1.84, "HSE06": 3.3, "dielectric-dependent hybrid": 3.03}, "dielectric-dependent_hybrid's_share_of_exact_exchange": 0.135, "space_group": {"r²SCAN+rVV10": "Imm2, whose arrangement is itself polar", "PBEsol": "Imm2, whose arrangement is itself polar", "LDA": "Imm2, whose arrangement is itself polar"}, "a_b_c_A": {"r²SCAN+rVV10": [4.607, 4.607, 2.994], "PBEsol": [4.615, 4.615, 2.983], "LDA": [4.57, 4.57, 2.963]}, "angles_deg": {"r²SCAN+rVV10": [90.0, 90.0, 91.8], "PBEsol": [90.0, 90.0, 92.0], "LDA": [90.0, 90.0, 91.8]}, "volume_per_formula_unit_A3": {"r²SCAN+rVV10": 31.76, "PBEsol": 31.75, "LDA": 30.94}, "mean_polar_shift_of_Ti_along_a_b_c_A": {"r²SCAN+rVV10": [0.023, -0.023, 0.0], "PBEsol": [0.025, -0.025, 0.0], "LDA": [0.02, -0.02, 0.0]}, "polarisation_of_the_ions'_shifts_by_formal_charges_uC_per_cm2": {"r²SCAN+rVV10": 7.8, "PBEsol": 8.4, "LDA": 7.2}, "what_explains_them_in_r²SCAN+rVV10": {"by_element": {"Ti": {"mean_bond_A": 1.941, "shortest_bond_A": 1.75, "coordination": 5.4, "largest_shift_A": 0.41, "mean_PBEsol_born_charge_along_a_b_c_e": [5.44, 5.44, 6.76]}, "O": {"largest_shift_A": 0.08, "mean_PBEsol_born_charge_along_a_b_c_e": [-2.88, -2.88, -3.46]}, "N": {"largest_shift_A": 0.19, "mean_PBEsol_born_charge_along_a_b_c_e": [-3.02, -3.02, -4.53]}}, "framework's_bonds": {"ideal": 45, "lost": 0, "new": 0}, "cations_on_the_sites_beside_each_anion_vacancy": ["Ti Ti Ti"], "valence_edge": {"over_the_mean_potential_at_the_oxygen_cores_eV": 123.0, "elements'_shares": {"O": 0.73, "N": 0.2, "Ti": 0.08}}, "conduction_edge": {"over_the_mean_potential_at_the_oxygen_cores_eV": 125.21, "elements'_shares": {"Ti": 0.94, "O": 0.05}}}, "changes": {"from": "rutile TiO₂, stress-free", "1000 over the mean static permittivity": {"r²SCAN+rVV10": 11.7, "PBEsol": 10.7, "LDA": 11.2, "methods_agree_on_the_sign": "yes"}, "the permittivity between fields of ±1 MV/cm along the most polarisable axis": {"r²SCAN+rVV10": -218.4, "PBEsol": -314.0, "LDA": -189.3, "methods_agree_on_the_sign": "yes"}, "the gap, in eV": {"r²SCAN+rVV10": -0.01, "PBEsol": -0.02, "LDA": 0.0, "HSE06": -0.1, "dielectric-dependent hybrid": 0.03, "methods_agree_on_the_sign": "no"}}, "r²SCAN+rVV10_structure": {"cell_A": [[4.533, 4.533, 0.0], [4.68, -4.68, 0.0], [-4.607, 0.073, -5.988]], "fractional_positions": {"Ti": "0.3769 0.8982 0.7537; 0.1250 0.6281 0.2500; 0.8731 0.3945 0.7463; 0.2397 0.2332 0.4793; 0.6250 0.0615 0.2500; 0.0103 0.0039 0.0207; 0.7686 0.7966 0.5372; 0.4814 0.5093 0.9628", "O": "0.3718 0.1785 0.7437; 0.3728 0.5778 0.7456; 0.0532 0.7420 0.5022; 0.4490 0.7420 0.5022; 0.1250 0.3166 0.2500; 0.1968 0.4898 0.9978; 0.8772 0.0822 0.7544; 0.8782 0.6848 0.7563; 0.5568 0.2547 0.4960; 0.9392 0.2547 0.4960; 0.3108 0.0087 0.0040; 0.6932 0.0087 0.0040; 0.8010 0.4898 0.9978", "N": "0.1250 0.9253 0.2500; 0.6250 0.7893 0.2500"}}, "run_times": ["a search with the learned potential PET-MAD, 3 runs (23 atoms): 112 to 175 s each on 16 vCPUs (AMD EPYC).", "a search with the learned potential PET-MAD, 3 runs (23 atoms): 143 to 222 s each on 32 vCPUs (AMD EPYC, Intel Xeon).", "PBEsol relaxation in VASP, 13 runs (23 atoms): 75 to 793 s each on 16 vCPUs (AMD EPYC, Intel Xeon).", "PBEsol forces on displaced atoms in VASP, 6 runs (23 atoms): 720 to 1,116 s each on 16 vCPUs (AMD EPYC, Intel Xeon).", "r²SCAN+rVV10 relaxation in VASP, 4 runs (23 atoms): 503 to 1,245 s each on 16 vCPUs (AMD EPYC).", "PBEsol permittivity and Born charges by perturbation theory in VASP, 3 runs (23 atoms): 771 to 1,010 s each on 16 vCPUs (AMD EPYC).", "r²SCAN+rVV10 forces on displaced atoms in VASP, 6 runs (23 atoms): 458 to 1,209 s each on 16 vCPUs (AMD EPYC, Intel Xeon).", "LDA relaxation in VASP, 3 runs (23 atoms): 213 to 436 s each on 16 vCPUs (AMD EPYC, Intel Xeon).", "LDA forces on displaced atoms in VASP, 3 runs (23 atoms): 88 to 1,362 s each on 16 vCPUs (AMD EPYC).", "r²SCAN+rVV10 relaxation under constant forces in VASP (23 atoms): 903 s on 16 vCPUs (AMD EPYC).", "r²SCAN+rVV10 levels on a fine mesh in VASP (23 atoms): 537 s on 16 vCPUs (AMD EPYC).", "PBEsol relaxation under constant forces in VASP (23 atoms): 163 s on 16 vCPUs (Intel Xeon).", "PBEsol levels on a fine mesh in VASP, 4 runs (23 atoms): 207 to 455 s each on 16 vCPUs (AMD EPYC, Intel Xeon).", "LDA permittivity and Born charges by perturbation theory in VASP (23 atoms): 1,158 s on 16 vCPUs (AMD EPYC).", "LDA relaxation under constant forces in VASP (23 atoms): 309 s on 16 vCPUs (AMD EPYC).", "LDA levels on a fine mesh in VASP (23 atoms): 339 s on 16 vCPUs (AMD EPYC).", "HSE06 single point in VASP, 3 runs (23 atoms): 454 to 685 s each on 32 vCPUs (AMD EPYC, Intel Xeon).", "dielectric-dependent hybrid single point in VASP (23 atoms): 536 s on 32 vCPUs (AMD EPYC)."]}